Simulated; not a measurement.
{"formula": "LiCaAlF6", "space_group": "P-31c", "property": "relaxed structure and ground state", "method": {"name": "BLYP", "program": "dft", "in_general": "The crystal is relaxed with density functional theory in a plane-wave PAW code, using BLYP, a GGA functional, with spin. DFT starts from a learned potential's guess (PET-MAD or PET-OMat) where that lies near the starting structure, and from the starting structure too where the guess goes far. A few collinear magnetic orders are tried wherever a moment survives, and the relaxation keeps the starting symmetry unless such an order lowers it. All this is at 0 K, for perfectly ordered crystals, without zero-point energy, spin–orbit coupling, a Hubbard U or long-range dispersion forces."}, "values": {"volume_Å3_per_atom": 12.3, "density_g_per_cm3": 2.82, "formation_energy_eV_per_atom": -3.739, "band_gap_eV": 7.64, "least_direct_gap_eV": 7.67, "magnetic_order": "none"}, "structure": {"cell": {"a": 5.105, "c": 9.809}, "sites": [["Li", "2c", "1/3", "2/3", 0.25], ["Ca", "2b", 0, 0, 0], ["Al", "2d", "2/3", "1/3", 0.25], ["F", "12i", 0.0313, 0.3757, 0.6436]], "relaxed_in": "BLYP", "starting_structure": "a measured one from the Crystallography Open Database", "before_relaxation": {"space_group": "P-31c", "cell": {"a": 5.007, "c": 9.642}, "sites": [["Li", "2c", "1/3", "2/3", 0.25], ["Ca", "2b", 0, 0, 0], ["Al", "2d", "2/3", "1/3", 0.25], ["F", "12i", 0.0311, 0.3769, 0.6434]]}}, "measured": ["Measured at an unlisted temperature: a = 5.007 Å and c = 9.642 Å (Crystallography Reports 38, 446, 1993; COD 9012618). The relaxed volume is 5.8% larger. In the measured cell, the relaxed fractional coordinates put every atom within 0.01 Å of its measured place."], "notes_on_the_results": {"notes": ["Relaxed LiCaAlF₆: space group P-31c, 18 atoms in the primitive cell, 12.30 Å³ per atom, 2.82 g/cm³", "Neighbours: Li has 6 F at 2.05 Å [LiF₆ octahedron, angles 76 to 96°]. Ca has 6 F at 2.32 Å [CaF₆ octahedron, angles 87 to 93°]. Al has 6 F at 1.84 Å [AlF₆ octahedron]. F has 1 Al at 1.84 Å, 1 Li at 2.05 Å and 1 Ca at 2.32 Å. The shortest Li–Al distance is 2.95 Å, Li–Ca 3.83 Å and Ca–Al 3.83 Å.", "Formation energy: −3.739 eV per atom, from bcc Li (space group Im-3m), fcc Ca (space group Fm-3m), fcc Al (space group Fm-3m) and F₂ molecules.", "Magnetism: no moments survive from a start with parallel spins.", "Band gap (BLYP): 7.64 eV, indirect, from a point near k = (0.33, 0.04, 0) to Γ. The least direct gap is 7.67 eV, at Γ. Here k is in the reciprocal axes of the conventional cell."]}, "run_times": {"this_calculation": ["BLYP single point, 2 runs (18 atoms): 11 s (48 k-points, spin-polarised) and 12 s (256 k-points) on 4 vCPUs (Intel Xeon).", "BLYP relaxation (18 atoms, 48 k-points, 7 steps): 15 s on 4 vCPUs (Intel Xeon).", "BLYP single point with band energies, 2 runs (18 atoms, 48 k-points): 7 s (bands at 51 k-points) and 8 s (bands at 15 k-points) on 4 vCPUs.", "Together these used 3.5 vCPU-minutes."]}}